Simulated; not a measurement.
{"series": "H atoms through sheets with a six-atom hole (one ring) whose 6 rim atoms each carry one H", "what_changes": "the sheet", "about": "These values are gathered from the members' own records, and the series may have further members that aren't given here. A pair of members is compared in the methods that have both. The methods disagree on it if two put it in opposite orders, each by more than any stated margin, and it's otherwise too close to tell if one is within that margin. Signs are counted likewise. A percentage is null where the mean size is within the margin. Agreement between methods doesn't show that they're right.", "quantities": [{"quantity": "the barrier for one neutral atom to pass through, from where it lands on the upper face (0 where it falls into the opening; a low one can hide a deep trap, as it leaves out the energy to get away), in eV", "methods_and_checks": ["Plane-wave PAW DFT in VASP 6.6.1, on a neutral, free-standing sheet. r²SCAN+rVV10 (in TaS₂ and NbS₂, rev-vdW-DF2) relaxed the minima and paths, which the learned potential PET-MAD-S 1.6 proposed, and the other functionals are single points at its structures. Energies are static, with no zero-point terms. This kind missed its only measured barrier: r²SCAN+rVV10 gives 4.2 eV for H through flat graphene, four times the 1.0 eV that one lab infers for it (Sun et al., arXiv:1912.09220), perhaps of another process. H's binding to graphene is within 3% of a value inferred from its lifetime on graphite, and Si's bond in graphene's vacancy within 4% of its imaged length. Six of seven observed sites or moments are right. The exception is H on h-BN, which is seen on B in a thin film, and here rests unbonded. Nothing is checked for the chalcogenides, or for a barrier at a defect. The search can miss a lower path or minimum. Two random cases that were searched again, harder and from another seed, gave the same within 1 meV, which is too few to say how often. The cell's size is still untested for atoms. The other functionals are at the main one's lattice constant, so part of their spread is strain. In graphene and h-BN, RPBE gains about 0.8 eV for each Å by which the sheet's bonds lengthen in all, which can be most of a low barrier, and rev-vdW-DF2 a third of that. "], "members": [{"member": "graphene", "note": "The guest is one of the sheet's own elements, so it can fill an empty site, or change places with one of the sheet's atoms. Only its own passage was searched, and such an exchange may be far easier, so no rate is given. On this very path the guest pushes a like atom out of the lower face, and the highest point that was calculated before that lies only 0.0 eV over the landing, in r²SCAN+rVV10 on the quicker settings. So the element probably gets through far more easily than the barrier suggests, which is only that for the same atom to come out.", "r²SCAN+rVV10": 2.1, "HSE06+D3(BJ)": 2.14, "rev-vdW-DF2": 2.15, "RPBE+D3(0)": 2.11}, {"member": "monolayer h-BN", "note": "The guest is one of the sheet's own elements, so it can fill an empty site, or change places with one of the sheet's atoms. Only its own passage was searched, and such an exchange may be far easier, so no rate is given. On this very path the guest pushes a like atom out of the lower face, and the highest point that was calculated before that lies only 0.0 eV over the landing, in r²SCAN+rVV10 on the quicker settings. So the element probably gets through far more easily than the barrier suggests, which is only that for the same atom to come out. Another proposed path gave no reliable top, and could be lower.", "r²SCAN+rVV10": 0.53, "HSE06+D3(BJ)": 0.48, "rev-vdW-DF2": 0.7, "RPBE+D3(0)": 0.67}], "agreement": {"margin": 0.1, "all methods": {"on_each_member's_sign": {"agree": 2, "disagree": 0}, "on_each_pair's_order": {"agree": 1, "disagree": 0}}, "HSE06+D3(BJ) against r²SCAN+rVV10": {"on_each_member's_sign": {"agree": 2, "disagree": 0}, "on_each_pair's_order": {"agree": 1, "disagree": 0}, "mean_difference": -0.005, "mean_absolute_difference_as_percent_of_the_mean_size": 3.4, "mean_absolute_difference_in_changes_between_members_as_percent_of_their_mean_size": 5.7}, "rev-vdW-DF2 against r²SCAN+rVV10": {"on_each_member's_sign": {"agree": 2, "disagree": 0}, "on_each_pair's_order": {"agree": 1, "disagree": 0}, "mean_difference": 0.11, "mean_absolute_difference_as_percent_of_the_mean_size": 8.4, "mean_absolute_difference_in_changes_between_members_as_percent_of_their_mean_size": 7.6}, "RPBE+D3(0) against r²SCAN+rVV10": {"on_each_member's_sign": {"agree": 2, "disagree": 0}, "on_each_pair's_order": {"agree": 1, "disagree": 0}, "mean_difference": 0.075, "mean_absolute_difference_as_percent_of_the_mean_size": 5.7, "mean_absolute_difference_in_changes_between_members_as_percent_of_their_mean_size": 8.3}}}, {"quantity": "the atom's binding energy in the deepest minimum that was found at the opening with the sheet's atoms in their places, from the free atom (positive where it binds), in eV", "methods_and_checks": ["Plane-wave PAW DFT in VASP 6.6.1, on a neutral, free-standing sheet. r²SCAN+rVV10 (in TaS₂ and NbS₂, rev-vdW-DF2) relaxed the minima and paths, which the learned potential PET-MAD-S 1.6 proposed, and the other functionals are single points at its structures. Energies are static, with no zero-point terms. This kind missed its only measured barrier: r²SCAN+rVV10 gives 4.2 eV for H through flat graphene, four times the 1.0 eV that one lab infers for it (Sun et al., arXiv:1912.09220), perhaps of another process. H's binding to graphene is within 3% of a value inferred from its lifetime on graphite, and Si's bond in graphene's vacancy within 4% of its imaged length. Six of seven observed sites or moments are right. The exception is H on h-BN, which is seen on B in a thin film, and here rests unbonded. Nothing is checked for the chalcogenides, or for a barrier at a defect. The search can miss a lower path or minimum. Two random cases that were searched again, harder and from another seed, gave the same within 1 meV, which is too few to say how often. The cell's size is still untested for atoms. The other functionals are at the main one's lattice constant, so part of their spread is strain. In graphene and h-BN, RPBE gains about 0.8 eV for each Å by which the sheet's bonds lengthen in all, which can be most of a low barrier, and rev-vdW-DF2 a third of that. "], "members": [{"member": "graphene", "r²SCAN+rVV10": 2.03, "HSE06+D3(BJ)": 1.96, "rev-vdW-DF2": 2.04, "RPBE+D3(0)": 1.93}, {"member": "monolayer h-BN", "note": "Another proposed path gave no reliable top, and could be lower.", "r²SCAN+rVV10": 0.49, "HSE06+D3(BJ)": 0.29, "rev-vdW-DF2": 0.65, "RPBE+D3(0)": 0.54}], "agreement": {"margin": 0.1, "all methods": {"on_each_member's_sign": {"agree": 2, "disagree": 0}, "on_each_pair's_order": {"agree": 1, "disagree": 0}}, "HSE06+D3(BJ) against r²SCAN+rVV10": {"on_each_member's_sign": {"agree": 2, "disagree": 0}, "on_each_pair's_order": {"agree": 1, "disagree": 0}, "mean_difference": -0.135, "mean_absolute_difference_as_percent_of_the_mean_size": 10.7, "mean_absolute_difference_in_changes_between_members_as_percent_of_their_mean_size": 8.4}, "rev-vdW-DF2 against r²SCAN+rVV10": {"on_each_member's_sign": {"agree": 2, "disagree": 0}, "on_each_pair's_order": {"agree": 1, "disagree": 0}, "mean_difference": 0.085, "mean_absolute_difference_as_percent_of_the_mean_size": 6.7, "mean_absolute_difference_in_changes_between_members_as_percent_of_their_mean_size": 9.7}, "RPBE+D3(0) against r²SCAN+rVV10": {"on_each_member's_sign": {"agree": 2, "disagree": 0}, "on_each_pair's_order": {"agree": 1, "disagree": 0}, "mean_difference": -0.025, "mean_absolute_difference_as_percent_of_the_mean_size": 6.0, "mean_absolute_difference_in_changes_between_members_as_percent_of_their_mean_size": 9.7}}}]}